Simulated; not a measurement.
{"formula": "LaPd2Al", "space_group": "P6_3/mmc", "property": "Bader charges", "method": {"name": "r²SCAN, with Bader's analysis of the density", "program": "our DFT code", "known_error": "In our tests on over 100 crystals, our DFT code's and VASP's mean charges of an element differed by 0.01 e in the median, and by about 0.3 e at most, in perchlorates, where our DFT code's match a calculation with all the electrons."}, "notes": ["A Bader charge is not an oxidation state: in a salt it's usually smaller, and in an alloy it also counts how the atoms share the space.", "Our own script averages the atoms' charges, and gives any maximum of the density on a bond between two like atoms of a non-metal or metalloid to those atoms.", "Electrons between the atoms, as in an electride, count as an atom's unless the density has a maximum there."], "values": {"mean_charges_e": {"La": 1.55, "Pd": -1.46, "Al": 1.37}, "mean_basin_volumes_Å3": {"La": 22.3, "Pd": 24.8, "Al": 11.3}}, "structure": {"cell": {"a": 4.409, "c": 9.893}, "sites": [["La", "2c", "1/3", "2/3", 0.25], ["Pd", "4f", "1/3", "2/3", 0.5637], ["Al", "2a", 0, 0, 0]], "relaxed_in": "r²SCAN", "starting_structure": "a calculated one from the Alexandria database"}, "ground_state": {"method": "r²SCAN", "program": "our DFT code", "energy_above_hull_meV_per_atom": 0, "magnetic_order": "none"}, "run_times": {"this_property": ["Our DFT code, r²SCAN single point with Bader charges (8 atoms, 605 k-points): 18 s on 4 vCPUs (AMD EPYC)."]}}